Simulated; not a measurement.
{"formula": "Li4SrP2", "space_group": "R-3m", "property": "Seebeck coefficient against doping and temperature", "of": {"carriers": "electrons"}, "method": {"name": "Boltzmann equation at a constant relaxation time, on r²SCAN's bands with spin–orbit coupling", "program": "The DFT code and BoltzTraP2 26.3.1", "known_error": "In our only tests with gaps over 1 eV in r²SCAN, on three oxides and TiCoSb, whose gaps reach 2.2 eV, it fell short of all 14 measured coefficients, typically by a third."}, "notes": ["BoltzTraP2 interpolated the bands from 270 k-points that symmetry leaves distinct, and misses further points near the edges by about 1 meV.", "Each mass is that of one parabolic band with as many electrons and the same conductivity or Seebeck coefficient.", "The values without an axis are for grains of all orientations side by side.", "While one sign of carrier conducts, the coefficient depends on how the relaxation time changes with energy, and not on its length. The second set of values has scattering in proportion to the density of states, which in doped crystals missed measurements by more, nearly always falling short, and sometimes had the wrong sign.", "The highest power factor is sought among the dopings of 10¹⁷ to 10²¹ per cm³ that give the coefficient the carriers' own sign, and leave the Fermi level within 0.5 eV of the gap.", "Doping only moves the Fermi level in the static crystal's bands, which is crude at 10²¹ per cm³. Phonon drag and polarons are left out, and whether the crystal can be so doped or so heated isn't calculated.", "The remaining notes are on the crystal's structure and ground state.", "The gap in r²SCAN is typically 20 to 30% too narrow, by our tests."], "values": {"net_doping_per_cm3": [1e+18, 1e+19, 1e+20, 1e+21], "seebeck_coefficient_microvolt_per_K": {"300 K": [-524, -328, -147, -42], "600 K": [-617, -420, -229, -82], "900 K": [-673, -476, -282, -116]}, "seebeck_coefficient_with_scattering_by_density_of_states_microvolt_per_K": {"300 K": [-471, -276, -106, -11], "600 K": [-560, -363, -174, -34], "900 K": [-611, -415, -221, -64]}, "seebeck_coefficient_by_axis_microvolt_per_K": {"a": {"300 K": [-524, -328, -148, -42], "600 K": [-618, -420, -229, -82], "900 K": [-673, -477, -282, -116]}, "c": {"300 K": [-523, -327, -147, -42], "600 K": [-617, -419, -228, -82], "900 K": [-673, -475, -281, -115]}}, "conductivity_over_relaxation_time_1e18_per_ohm_m_s": {"300 K": [0.061, 0.61, 6.0, 49], "600 K": [0.057, 0.57, 5.6, 47], "900 K": [0.053, 0.53, 5.2, 45]}, "conductivity_over_relaxation_time_by_axis_1e18_per_ohm_m_s": {"a": {"300 K": [0.05, 0.5, 4.9, 41], "600 K": [0.047, 0.47, 4.6, 39], "900 K": [0.043, 0.43, 4.3, 37]}, "c": {"300 K": [0.084, 0.84, 8.1, 66], "600 K": [0.078, 0.78, 7.6, 64], "900 K": [0.071, 0.71, 7.0, 60]}}, "undoped_seebeck_coefficient_microvolt_per_K": {"900 K": -196}, "undoped_seebeck_coefficient_with_scattering_by_density_of_states_microvolt_per_K": {"900 K": -148}, "undoped_seebeck_coefficient_by_axis_microvolt_per_K": {"a": {"900 K": 23}, "c": {"900 K": -652}}, "undoped_conductivity_over_relaxation_time_1e18_per_ohm_m_s": {"900 K": 0.0025}, "undoped_conductivity_over_relaxation_time_by_axis_1e18_per_ohm_m_s": {"a": {"900 K": 0.0026}, "c": {"900 K": 0.0025}}, "undoped_carriers_of_each_sign_per_cm3": {"900 K": 2.9e+16}, "fermi_level_above_the_conduction_band_bottom_eV": {"300 K": [-0.09, -0.03, 0.05, 0.25], "600 K": [-0.24, -0.12, 0.01, 0.24], "900 K": [-0.42, -0.24, -0.05, 0.21]}, "conductivity_mass_in_electron_masses": {"300 K": [0.46, 0.46, 0.47, 0.57], "600 K": [0.49, 0.49, 0.5, 0.6], "900 K": [0.54, 0.54, 0.55, 0.63]}, "seebeck_mass_in_electron_masses": {"300 K": [1.3, 1.3, 1.3, 1.4], "600 K": [1.3, 1.3, 1.3, 1.4], "900 K": [1.4, 1.4, 1.4, 1.4]}, "highest_power_factor_over_relaxation_time_1e10_W_per_m_K2_s": {"300 K": 13, "600 K": 36, "900 K": 62}, "doping_at_that_power_factor_per_cm3": {"300 K": 1e+20, "600 K": 4e+20, "900 K": 6e+20}, "seebeck_coefficient_at_that_power_factor_microvolt_per_K": {"300 K": -135, "600 K": -135, "900 K": -144}, "gap_of_these_bands_eV": 1.37}, "structure": {"cell": {"a": 4.284, "c": 23.526}, "sites": [["Li", "6c", 0, 0, 0.1377], ["Li", "6c", 0, 0, 0.4298], ["Sr", "3a", 0, 0, 0], ["P", "6c", 0, 0, 0.2458]], "relaxed_in": "r²SCAN", "starting_structure": "a calculated one from the Materials Project"}, "ground_state": {"method": "r²SCAN", "program": "dft", "energy_above_hull_meV_per_atom": 0, "magnetic_order": "none"}, "notes_on_the_results": {"notes": ["The bands have a gap of 1.37 eV, against a gap of 1.38 eV without spin–orbit coupling.", "Within 0.3 eV of their bottom, the conduction bands have minima at the zone-boundary point k = (0, 0.5, 1) (3 valleys). Here k is in the reciprocal axes of the conventional cell. Valleys with a barrier of under 15 meV between them count as one.", "The undoped values hang on the gap, and the coefficient above all on the assumption that electrons and holes have the same relaxation time. At 900 K they hold only for a perfect crystal, since a real one's defects can outnumber so few carriers. At 300 and 600 K the gap is too wide for the sums to give them."]}, "run_times": {"this_property": ["r²SCAN+SOC single point with band energies, 3 runs (7 atoms, 81 k-points): from 4 s (bands at 48 k-points) to 11 s (bands at 126 k-points) on 16 vCPUs (AMD EPYC), summing to 24 s.", "BoltzTraP2, band interpolation and Boltzmann transport (7 atoms, 6 bands, 270 irreducible k-points): 6 s on 4 vCPUs (AMD EPYC).", "BoltzTraP2, band interpolation and search for valleys (7 atoms, 6 bands, 270 irreducible k-points): 4 s on 4 vCPUs (AMD EPYC).", "Together these used 7.1 vCPU-minutes."]}}